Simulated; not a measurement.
{"series": "Capture at the levels of O_C–v_C in 4H-SiC", "what_changes": "the charge", "about": "These values are gathered from the members' own records, and the series may have further members that aren't given here. A pair of members is compared in the methods that have both. The methods disagree on it if two put it in opposite orders, each by more than any stated margin, and it's otherwise too close to tell if one is within that margin. Signs are counted likewise. A percentage is null where the mean size is within the margin. Agreement between methods doesn't show that they're right.", "quantities": [{"quantity": "the level above the valence band, in eV", "methods_and_checks": ["DFT, in supercells of 120 to 224 sites, with the screened hybrid HSE06, r²SCAN with 1/ε∞ of exact exchange (DD-r²SCAN), the middle-range hybrid HISS and plain r²SCAN. Each has its own band edges and its own curves, along the line between the two charges' minima. A small v is a vacancy. HSE06's levels passed their lab check, missing 55 measured ones, mostly in Si, Ge and GaN, by 0.13 eV on average (10% of the gap), while HISS's and r²SCAN's failed it. HSE06's differences within a host missed by 0.14 eV, nearly their own mean size, its only three in oxides were about 0.4 eV too shallow, and no gate oxide or silicon nitride was checked."], "members": [{"member": "(+3/+2)", "note": "It lies on the hexagonal site of C and the quasi-cubic site of C. +3 is never the stable charge. Its own record has further notes. It's outside the gap in r²SCAN.", "HSE06": 0.27, "DD-r²SCAN": 0.44, "HISS": 0.56, "r²SCAN": -0.06}, {"member": "(+2/+1)", "note": "It lies on the hexagonal site of C and the quasi-cubic site of C.", "HSE06": 1.29, "DD-r²SCAN": 1.36, "HISS": 1.59, "r²SCAN": 0.86}, {"member": "(+1/0)", "note": "It lies on the hexagonal site of C and the quasi-cubic site of C.", "HSE06": 1.69, "DD-r²SCAN": 1.85, "HISS": 2.03, "r²SCAN": 1.32}, {"member": "(0/-1)", "note": "It lies on the hexagonal site of C and the quasi-cubic site of C. Its own record has further notes.", "HSE06": 2.97, "DD-r²SCAN": 3.09, "HISS": 3.4, "r²SCAN": 2.5}], "agreement": {"margin": 0.03, "all methods": {"on_each_pair's_order": {"agree": 6, "disagree": 0}}, "DD-r²SCAN against HSE06": {"on_each_member's_sign": {"agree": 4, "disagree": 0}, "on_each_pair's_order": {"agree": 6, "disagree": 0}, "mean_difference": 0.13, "mean_absolute_difference_as_percent_of_the_mean_size": 8.4, "mean_absolute_difference_in_changes_between_members_as_percent_of_their_mean_size": 4.0}, "HISS against HSE06": {"on_each_member's_sign": {"agree": 4, "disagree": 0}, "on_each_pair's_order": {"agree": 6, "disagree": 0}, "mean_difference": 0.34, "mean_absolute_difference_as_percent_of_the_mean_size": 21.9, "mean_absolute_difference_in_changes_between_members_as_percent_of_their_mean_size": 5.4}, "r²SCAN against HSE06": {"on_each_pair's_order": {"agree": 6, "disagree": 0}, "mean_difference": -0.4, "mean_absolute_difference_as_percent_of_the_mean_size": 25.7, "mean_absolute_difference_in_changes_between_members_as_percent_of_their_mean_size": 5.6}}}, {"quantity": "the mean of the two charges' relaxation energies, in eV", "methods_and_checks": ["DFT, in supercells of 120 to 224 sites, with the screened hybrid HSE06, r²SCAN with 1/ε∞ of exact exchange (DD-r²SCAN), the middle-range hybrid HISS and plain r²SCAN. Each has its own band edges and its own curves, along the line between the two charges' minima. A small v is a vacancy. These missed their lab check: 20 in HSE06, mostly in GaN, were too large by 0.17 eV on average (53% of their mean), as an offset and not a factor, though changes within a host were good to 28%."], "members": [{"member": "(+3/+2)", "note": "It lies on the hexagonal site of C and the quasi-cubic site of C. +3 is never the stable charge. Its own record has further notes.", "HSE06": 0.56, "DD-r²SCAN": 0.57, "HISS": 0.62, "r²SCAN": 0.52}, {"member": "(+2/+1)", "note": "It lies on the hexagonal site of C and the quasi-cubic site of C.", "HSE06": 0.57, "DD-r²SCAN": 0.57, "HISS": 0.62, "r²SCAN": 0.53}, {"member": "(+1/0)", "note": "It lies on the hexagonal site of C and the quasi-cubic site of C.", "HSE06": 0.5, "DD-r²SCAN": 0.53, "HISS": 0.58, "r²SCAN": 0.48}, {"member": "(0/-1)", "note": "It lies on the hexagonal site of C and the quasi-cubic site of C. Its own record has further notes.", "DD-r²SCAN": 0.38, "HISS": 0.4}]}, {"quantity": "the classical barrier to capturing an electron, in eV, where the level is in the gap and the curves give one under 2.5", "methods_and_checks": ["DFT, in supercells of 120 to 224 sites, with the screened hybrid HSE06, r²SCAN with 1/ε∞ of exact exchange (DD-r²SCAN), the middle-range hybrid HISS and plain r²SCAN. Each has its own band edges and its own curves, along the line between the two charges' minima. A small v is a vacancy. These missed their lab check: half of 16 in HSE06 were 0.12 to 2.3 eV where the measured activation energy is under 0.09, so a high one doesn't show that the real capture is slow."], "members": [{"member": "(+3/+2)", "note": "It lies on the hexagonal site of C and the quasi-cubic site of C. +3 is never the stable charge. Its own record has further notes. HSE06's rests on an extended curve."}, {"member": "(+2/+1)", "note": "It lies on the hexagonal site of C and the quasi-cubic site of C. HSE06's, DD-r²SCAN's, HISS's and r²SCAN's rest on an extended curve."}, {"member": "(+1/0)", "note": "It lies on the hexagonal site of C and the quasi-cubic site of C. r²SCAN's rests on an extended curve."}, {"member": "(0/-1)", "note": "It lies on the hexagonal site of C and the quasi-cubic site of C. Its own record has further notes. DD-r²SCAN's rests on an extended curve.", "HSE06": 0.02, "DD-r²SCAN": 0.0, "HISS": 0.01, "r²SCAN": 0.04}]}, {"quantity": "the classical barrier to capturing a hole, in eV, where the level is in the gap and the curves give one under 2.5", "methods_and_checks": ["DFT, in supercells of 120 to 224 sites, with the screened hybrid HSE06, r²SCAN with 1/ε∞ of exact exchange (DD-r²SCAN), the middle-range hybrid HISS and plain r²SCAN. Each has its own band edges and its own curves, along the line between the two charges' minima. A small v is a vacancy. These missed their lab check: half of 16 in HSE06 were 0.12 to 2.3 eV where the measured activation energy is under 0.09, so a high one doesn't show that the real capture is slow."], "members": [{"member": "(+3/+2)", "note": "It lies on the hexagonal site of C and the quasi-cubic site of C. +3 is never the stable charge. Its own record has further notes.", "HSE06": 0.04, "DD-r²SCAN": 0.01, "HISS": 0.0}, {"member": "(+2/+1)", "note": "It lies on the hexagonal site of C and the quasi-cubic site of C.", "r²SCAN": 0.09}, {"member": "(+1/0)", "note": "It lies on the hexagonal site of C and the quasi-cubic site of C. HSE06's, DD-r²SCAN's, HISS's and r²SCAN's rest on an extended curve."}, {"member": "(0/-1)", "note": "It lies on the hexagonal site of C and the quasi-cubic site of C. Its own record has further notes. HSE06's is over 1.3."}]}]}